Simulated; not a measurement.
{"formula": "AgCuBr6", "space_group": "P-1", "property": "refractive index and optical absorption", "method": {"name": "r²SCAN+rVV10 by independent particles, moved to HSE06's gap, without excitons, local fields, phonons or spin–orbit coupling", "program": "dft", "known_error": "We have no test on magnets, and in our tests on 54 other crystals with direct gaps over 1.2 eV, it missed the refractive index measured below the gap by 3% on average."}, "notes": ["HSE06 can hold up moments and open a false gap in a compound of more than divalent copper that is really a metal.", "The onsets share the error of HSE06's gap. In our tests on 44 magnetic insulators of 3d metals, HSE06 missed the measured gap, mostly an edge of absorption, by 0.7 eV on average, and was usually too wide.", "The remaining notes are on the crystal's structure and ground state.", "r²SCAN binds monovalent Cu in halides too weakly against divalent Cu and the metal, by 0.3 to 0.5 eV for each Cu atom in our tests against measurement. So it makes the real CuCl, CuBr and CuI unstable, and halides with less Cu too stable.", "A non-collinear magnetic order, of which none was calculated, may be lower.", "Without a U, the gap in r²SCAN+rVV10 of a compound with moments on an open d shell can be several times too narrow.", "r²SCAN+rVV10 can choose the wrong magnetic order, or give one to a crystal that really has none."], "caution": "Some of these results are doubtful; see the notes after them.", "structure": {"cell": {"a": 6.454, "b": 7.089, "c": 7.183, "alpha": 121.12, "beta": 107.05, "gamma": 102.38}, "sites": [["Ag", "1a", 0, 0, 0], ["Cu", "1c", 0, 0.5, 0], ["Br", "2i", 0.0576, 0.1904, 0.5457], ["Br", "2i", 0.3055, 0.4424, 0.2223], ["Br", "2i", 0.3159, 0.8482, 0.1023]], "relaxed_in": "r²SCAN+rVV10", "starting_structure": "a calculated one from the Alexandria database"}, "values": {"refractive_index_at_long_wavelengths": 2.7, "electronic_permittivity": 7.98, "refractive_index_at_589_nm": 1.78, "refractive_index_at_589_nm_by_polarisation": {"at 24° from b": 0.76, "at 51° from c": 1.97, "at 37° from a": 2.59}, "birefringence_at_long_wavelengths": 1.98, "birefringence_at_589_nm": 1.833, "abbe_number": null, "onset_of_direct_absorption_at_1_per_μm_eV": 1.22, "onset_above_band_gap_eV": 0.1, "onset_of_direct_absorption_at_10_per_μm_eV": 1.22, "direct_absorption_at_589_nm_per_μm": 12, "efficiency_of_an_ideal_solar_cell_0.5_μm_thick_by_direct_absorption_percent": 29.7}, "ground_state": {"method": "r²SCAN+rVV10", "program": "dft", "energy_above_hull_meV_per_atom": 64, "magnetic_order": "antiferromagnetic"}, "notes_on_the_results": {"notes": ["Every transition is moved up by 0.80 eV, which makes the least direct gap 1.22 eV, as in HSE06. The band gap in HSE06 is 1.13 eV, and without phonons nothing is absorbed between the two.", "The transition across r²SCAN+rVV10's least direct gap is weak: its Kane energy 2|p|²/m is 0.47 eV, as a mean over polarisations. No transition at that point up to 3.0 eV higher has a mean Kane energy of 1 eV. But absorption is strong just above that gap, so the transition across the least direct gap doesn't describe the edge.", "Some polarisation reaches 1 per μm at 1.22 eV, and at 1.47 eV all of them do, a spread of 0.25 eV. The first polarisation lies along b and the last at 34° from c, 90° apart.", "Up to 8 eV, the mean ε₂, smoothed by 0.1 eV, has 5 peaks, of which the lowest in energy and the most prominent are 20 at 1.3 eV, 3.3 at 1.9 eV, 5.2 at 3.0 eV and 8.1 at 7.7 eV.", "Light of 589 nm lies above the direct gap, so the index there is the real part of a complex one, which we haven't tested and which can change fast with the wavelength. The mean index doesn't rise from 656 nm to 486, where it is 2.46 and 2.38, so it has no Abbe number.", "The mean indices, the absorption, its onsets and the efficiency are from n and k averaged over the three principal polarisations, whose permittivities are the eigenvalues of the complex tensor. The electronic permittivity is the mean of those eigenvalues in the static limit, and so needn't be the mean index squared. At 589 nm the three polarisations have indices of 0.79, 1.94 and 2.59, and coefficients 4πk/λ of 18, 6.4 and 12 per μm. The principal polarisations aren't all linear here, so their indices differ from those of linear ones, which give the birefringence. The onsets that are given for single polarisations are for linear ones, which needn't be these. Where the polarisations differ much, a real film or powder can be far from their mean, depending on its grains' size and orientation. Strong transitions at lower photon energies push at least one polarisation's ε₁ near or below zero there. Local fields and those transitions' lifetimes would move and weaken that resonance, so the values at this wavelength are only rough.", "Sunlight (AM1.5G) offers 43.5 mA/cm² above the band gap of 1.13 eV, of which a film 500 nm thick on a mirror, with no reflection at its front, absorbs 38.8 by direct transitions. With only the radiative loss of a perfect absorber with that gap, a film's efficiency would be 29.7%. That is as uncertain as the absorption near the edge.", "The shift exceeds the gap that it corrects, so the strength of the absorption near the edge is uncertain. Where that absorption is strong, the index is uncertain too, even at long wavelengths. In a magnet one shift for all transitions is crude, and those within an ion's own shell, which colour many such crystals, are missing. Its magnetic order, with its orbitals, has less symmetry than the given structure, and so adds to any difference between polarisations. Domains, or warmth, would average that part out. Local fields would lower the index and the absorption most for light polarised perpendicular to its layers. In our tests on four layered semiconductors, that index less the one within the layers was 0.2 to 0.6 too high, so a large birefringence may be half the real one, and a small one many times too small or of the wrong sign.", "The remaining notes are on the crystal's structure and ground state.", "The crystal's relaxation moved far from the starting structure."]}, "run_times": {"this_property": ["HSE06 single point with band energies (16 atoms, 18 k-points, bands at 11 k-points, spin-polarised): 89 s on 16 vCPUs (AMD EPYC).", "r²SCAN+rVV10 single point with independent-particle optics (16 atoms, 224 k-points, 165 bands, k·p interpolation between the k-points, spin-polarised): 6.5 min on 16 vCPUs (Intel Xeon).", "r²SCAN+rVV10 single point with independent-particle optics (16 atoms, 224 k-points, 1 k-point for the optics, 21 empty bands, spin-polarised): 4.4 min on 16 vCPUs (Intel Xeon).", "Together these used 3.3 vCPU-hours."]}}